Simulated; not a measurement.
{"formula": "Cu3GaAl2Se6", "space_group": "C2", "property": "point defect", "of": {"defect": "Al on Ga's site"}, "method": {"name": "HSE06 supercell at one k-point, with the atoms held where r²SCAN left them after a search in PBEsol, and corrected for its size", "program": "VASP 6.6.1, with our DFT code for the band gap and the permittivities, and pydefect 0.10.1 for the correction", "known_error": "This sort of defect wasn't checked systematically, but donors' levels deeper than 0.1 eV were 0.3 eV from measured ones on average, and anion vacancies' 0.5 eV."}, "notes": ["Charges from +2 to −2 were calculated, in a supercell of 72 atoms whose images lie 11.1 Å apart. There, at one mean-value k-point, away from Γ, VASP relaxed twelve defect structures with PBEsol, and then, with r²SCAN, the best at each charge that the defect held. A relaxation stops, often at its first step in the second functional, once it is predicted to gain under 4 meV more in the first or 8 meV in the second, and that gain is counted. One that runs out of steps may have up to 50 meV left. The size correction (after Kumagai and Oba) uses a static permittivity of 9.6 to 10.1 by axis.", "VASP then ran HSE06 on one of the defect's structures and on the perfect cell, with the atoms held. Those are the states that were stable in r²SCAN or might become so, and the hybrid hasn't tested any other charge. The valence-band top is the perfect cell's highest level, moved by r²SCAN's step from its k-point to the true top, and the gap of 1.9 eV is HSE06's by our DFT code.", "An electron that might trap itself beside it wasn't sought. Only the nearest neighbours are listed, so longer bonds may be left out.", "The remaining notes are on the crystal's structure and ground state.", "r²SCAN puts Cu's and Ag's filled d levels too high, so such a compound's gap is typically 0.6 to 1.1 eV too narrow, and can close."], "values": {"host_band_gap_eV": 1.91, "stable_charges": [0], "transition_levels": []}, "structure": {"cell": {"a": 7.919, "b": 11.061, "c": 12.521, "beta": 108.43}, "sites": [["Cu", "2a", 0, 0, 0], ["Cu", "2b", 0, 0.2517, 0.5], ["Cu", "4c", 0.1665, 0.5008, 0.3336], ["Cu", "4c", 0.1666, 0.75, 0.8328], ["Ga", "4c", 0.1668, 0.2505, 0.8337], ["Al", "2a", 0, 0.5005, 0], ["Al", "2b", 0, 0.7507, 0.5], ["Al", "4c", 0.1669, 1.0006, 0.3334], ["Se", "4c", 0.0822, 0.6245, 0.1665], ["Se", "4c", 0.0814, 0.8758, 0.6656], ["Se", "4c", 0.0834, 0.3765, 0.6662], ["Se", "4c", 0.0845, 0.1244, 0.1669], ["Se", "4c", 0.25, 0.3762, 0.0013], ["Se", "4c", 0.2495, 0.626, 0.5011]], "relaxed_in": "r²SCAN", "starting_structure": "a guess, made by putting other elements into another crystal's structure, and relaxing or resizing it with learned potentials"}, "ground_state": {"method": "r²SCAN", "program": "our DFT code", "energy_above_hull_meV_per_atom": 1, "magnetic_order": "none"}, "notes_on_the_results": {"notes": ["The defect is neutral at every Fermi level, with no level found in the gap. No positive state was found to be stable in the gap. No negative state was found to be stable in the gap.", "Counting from the valence-band top, the study from r²SCAN's energies, in the same gap, has no level in the gap.", "At a charge of 0, it has 4 Se at 2.40 Å, where Ga had 4 Se at 2.43 Å."]}, "run_times": {"this_property": ["Our DFT code, r²SCAN single point (24 atoms, 24 k-points): 23 s on 4 vCPUs (AMD EPYC).", "Our DFT code, HSE06 single point with band energies (24 atoms, 45 k-points, bands at 1 k-point): 8.0 min on 32 vCPUs (AMD EPYC).", "Our DFT code, r²SCAN single point with band energies (24 atoms, 45 k-points, bands at 4 k-points): 18 s on 16 vCPUs (AMD EPYC).", "Our DFT code, r²SCAN DFPT Γ-point phonons, permittivity and Born charges with their ground state (24 atoms, 45 k-points, 192-point k-mesh for the density and further k-points of its own for the field's response): 12 min on 16 vCPUs (AMD EPYC).", "pydefect, finite-size charge corrections, 11 runs: 2 to 4 s each on 4 vCPUs (AMD EPYC), summing to 36 s.", "Its runs, timed or not, include those on the perfect crystal, and the semilocal search for the defect's structures."]}}